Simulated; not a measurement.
{"formula": "Ti7TaC8", "space_group": "Fm-3m", "property": "thermal expansion", "method": {"name": "the quasi-harmonic approximation to first order (Grüneisen's relation), by finite displacements in r²SCAN", "program": "The DFT code for the forces and stresses, with our own scripts for the phonons and their sums", "known_error": "In our test of r²SCAN on 24 metals, mostly elements, the mean coefficient near 300 K was typically 10% from the measured one, and nine in ten were within 27%."}, "notes": ["The phonons are frozen waves at 2 special wavevectors, in supercells of up to 32 atoms, with the crystal pulled and pushed by up to 0.8%.", "The modes and the stiffness are kept as at 0 K, so above 300 K a real crystal's coefficient usually rises further than these do.", "The full quasi-harmonic approximation, which lets the crystal soften as it swells and here, as a simplification, takes each frequency as a straight line in the strain, is no surer than the first order.", "In our test, a finer set of wavevectors typically moved the Grüneisen parameter of a group of modes by under 0.1, but by up to 0.4, and its mean frequency by up to 6%.", "The listed modes are at the volume of 0 K, and their Grüneisen parameters are for pressure from all sides. A single mode's is less sure than a group's, above all at a low frequency.", "Left out are defects, melting and other changes of phase, and any anharmonicity beyond the modes' shift with strain.", "A mean coefficient is over the directions, and at one temperature unless a range is named. The bulk moduli are Reuss's bound. Those at 0 and 300 K are the static lattice's at those temperatures' volumes, so they have only the softening that comes from swelling. The modes are grouped by frequency, and their Grüneisen parameters are weighted by heat capacity. Those, the thermal pressures and any compliances are at the volume of 0 K with zero-point motion, and the mean coefficient is the thermal pressure over three times the modulus there.", "The values leave out spin–orbit coupling."], "structure": {"cell": {"a": 8.693}, "sites": [["Ti", "4a", 0, 0, 0], ["Ti", "24d", 0, 0.25, 0.25], ["Ta", "4b", 0.5, 0.5, 0.5], ["C", "8c", 0.25, 0.25, 0.25], ["C", "24e", 0.2489, 0, 0]], "relaxed_in": "r²SCAN", "starting_structure": "an ordered model of a disordered alloy, made by putting other elements into a structure from the Materials Project or the Crystallography Open Database and relaxing it with the learned potential PET-OMat"}, "values": {"mean_linear_expansion_at_300_K_1e-6_per_K": 5.9, "mean_linear_expansion_by_temperature_1e-6_per_K": {"100 K": 1.7, "200 K": 4.3, "300 K": 5.9, "400 K": 6.7, "500 K": 7.2, "700 K": 7.6, "1000 K": 7.9, "1300 K": 8.1}, "mean_linear_expansion_from_300_to_1000_K_1e-6_per_K": 7.4, "fully_quasi_harmonic_expansion_at_300_K_1e-6_per_K": 6.0, "mean_gruneisen_parameter_at_300_K": 1.67, "mean_frequency_by_half_of_the_modes_cm-1": {"lower": 274, "upper": 600}, "gruneisen_parameter_by_half_of_the_modes": {"lower": 1.8, "upper": 1.4}, "part_of_mean_expansion_by_half_of_the_modes_1e-6_per_K": {"lower": 3.9, "upper": 1.9}, "thermal_pressure_at_300_K_MPa_per_K": 4.7, "zero_point_swelling_percent_of_volume": 0.72, "volume_at_300_K_Å3_per_atom": 10.37, "density_at_300_K_g_per_cm3": 6.13, "static_bulk_modulus_GPa": 272, "bulk_modulus_at_0_K_GPa": 266, "bulk_modulus_at_300_K_GPa": 263, "heat_capacity_at_constant_pressure_at_300_K_J_per_K_mol_atoms": 17.6, "specific_heat_at_300_K_J_per_g_K": 0.459, "electrons_part_of_heat_capacity_J_per_K_mol_atoms": 0.1, "calculated_wavevectors": [{"at": "L", "percent_of_zone": 50.0, "modes_as_cm-1_and_gruneisen_parameter": [[126, 2.2], [126, 2.2], [168, 1.7], [178, 2.19], [178, 2.19], [221, 2.1], [221, 2.1], [264, 2.0], [265, 2.21], [265, 2.21], [281, 2.08], [281, 2.08], [282, 2.1], [292, 1.47], [293, 2.09], [295, 2.05], [295, 2.05], [307, 1.33], [356, 1.51], [356, 1.51], [372, 1.58], [377, 1.54], [378, 1.51], [378, 1.51], [525, 1.68], [525, 1.68], [527, 1.62], [527, 1.62], [539, 1.41], [541, 1.45], [549, 1.5], [549, 1.5], [560, 1.46], [560, 1.46], [588, 1.33], [589, 1.31], [616, 1.43], [616, 1.43], [624, 1.44], [624, 1.44], [634, 1.33], [636, 1.3], [652, 1.2], [652, 1.2], [653, 1.17], [653, 1.17], [686, 1.34], [706, 1.23]]}, {"at": "X", "percent_of_zone": 50.0, "modes_as_cm-1_and_gruneisen_parameter": [[142, 1.6], [142, 1.6], [166, 1.5], [211, 0.96], [211, 0.96], [220, 2.95], [222, 2.02], [222, 2.02], [239, 2.66], [265, 1.43], [280, 1.29], [280, 1.29], [283, 2.13], [290, 2.26], [305, 1.85], [305, 1.85], [319, 1.89], [319, 1.89], [323, 1.62], [341, 1.6], [372, 1.53], [372, 1.53], [383, 1.47], [391, 1.47], [498, 1.92], [498, 1.92], [523, 1.84], [523, 1.84], [540, 1.67], [553, 1.58], [553, 1.58], [568, 1.33], [568, 1.33], [585, 1.32], [587, 1.33], [587, 1.33], [589, 1.72], [601, 1.46], [601, 1.46], [640, 1.21], [647, 1.43], [650, 1.21], [651, 1.12], [685, 1.16], [685, 1.16], [686, 1.13], [707, 1.26], [744, 1.21]]}]}, "ground_state": {"method": "r²SCAN", "program": "dft", "energy_above_hull_meV_per_atom": 0, "magnetic_order": "none"}, "notes_on_the_results": {"notes": ["The wavevectors were chosen by the learned potentials PET-OMAD and PET-MAD, which give 6.2 and 6.5 × 10⁻⁶/K for the mean coefficient, on structures that the potentials relaxed and DFT didn't. In our tests such a set typically missed a denser one's mean coefficient by 1%, and one time in ten by 4%.", "No mode at these wavevectors has a negative Grüneisen parameter.", "In DFT the crystal has no imaginary mode at the wavevectors that were calculated for these numbers, near the volume that zero-point motion gives it. The electrons are smeared by 0.25 eV, which can hide an instability that comes from states near the Fermi level. The crystal is stable throughout the zone in the learned potentials PET-OMAD, PET-MAD and PET-OMat, on structures that the potentials relaxed and DFT didn't.", "A separate calculation of its harmonic spectrum, by frozen waves, found no imaginary mode at its own wavevectors."]}, "run_times": {"this_property": ["The learned potential PET-OMAD, relaxation, and quasi-harmonic phonons in supercells (16-atom unit cell): 1.8 min on 4 vCPUs (AMD EPYC).", "The learned potential PET-MAD, relaxation, and quasi-harmonic phonons in supercells (16-atom unit cell): 83 s on 4 vCPUs (AMD EPYC).", "The learned potential PET-OMat, relaxation, and quasi-harmonic phonons in supercells (16-atom unit cell): 1.8 min on 4 vCPUs (AMD EPYC).", "r²SCAN single point, 8 runs (16 atoms, 6×6×6 k-mesh): 8 to 14 s each on 4 vCPUs (AMD EPYC), summing to 96 s.", "r²SCAN single point, 22 runs (32 atoms, 96 k-points): 28 to 43 s each on 16 vCPUs (AMD EPYC), summing to 14 min.", "Together these used 4.1 vCPU-hours."]}}